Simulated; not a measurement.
{"formula": "Ga2AsP", "space_group": "P-4m2", "property": "orbital make-up of the electronic states", "method": {"name": "r²SCAN, with Löwdin's projections of the states", "program": "our DFT code", "known_error": "In our tests on 61 crystals, our DFT code and VASP agreed within 0.05 eV on a centre and 1 point on a share nine times in ten, but another choice of orbitals often changes a share by 10 to 60% of itself, and typically moves a centre by 0.1 eV, or by 0.3 for an early metal's d and 0.7 for a metal's p."}, "notes": ["Our DFT code projects the states on free atoms' orbitals, made orthogonal by Löwdin's method, and our own script averages over energy, so counts and shares are approximate.", "A shell's centre is the mean energy of the middle 80% of its filled states, over all its element's atoms, and its marks are the means around their 10% and 90% points. Its count includes its share of the bonds, so a formally empty shell has one too.", "Energies are from the valence-band top, and states are counted down to −17 eV. A shell may have gaps between its marks, so its centre is a mean and needn't be a level. Weight in a distant band can pull a mark far out, and the centre too.", "The shares of the highest filled and the lowest empty state are means over any states that are degenerate with them. Those within 0.3 eV can differ, since a flatter band nearby can outweigh that state.", "The rest of the states lies in shells that aren't named, such as most elements' outer s, or in no orbital, as between the atoms.", "The remaining notes are on the crystal's structure and ground state.", "The gap in r²SCAN is typically 20 to 30% too narrow, by our tests."], "values": {"filled_shells": {"Ga 4s": {"electrons_per_atom": 1.0, "centre_eV": -7.13, "lower_mark_eV": -11.8, "upper_mark_eV": -3.7}, "Ga 4p": {"electrons_per_atom": 1.9, "centre_eV": null, "lower_mark_eV": null, "upper_mark_eV": -1.4}, "As 4s": {"electrons_per_atom": 1.4, "centre_eV": -10.95, "lower_mark_eV": -12.8, "upper_mark_eV": -6.6}, "As 4p": {"electrons_per_atom": 3.6, "centre_eV": -2.95, "lower_mark_eV": -6.5, "upper_mark_eV": -1.0}, "P 3p": {"electrons_per_atom": 3.7, "centre_eV": -3.28, "lower_mark_eV": -6.5, "upper_mark_eV": -1.2}}, "shares_within_0.3_eV_of_the_valence_band_top_percent": {"As 4p": 46, "P 3p": 37, "Ga 4p": 14, "the rest": 2}, "shares_within_0.3_eV_of_the_conduction_band_bottom_percent": {"Ga 4p": 44, "Ga 4s": 17, "As 4s": 14, "As 4p": 5, "P 3p": 5, "the rest": 15}, "shares_of_the_highest_filled_state_percent": {"As 4p": 51, "P 3p": 36, "Ga 4p": 11, "the rest": 2}, "shares_of_the_lowest_empty_state_percent": {"Ga 4p": 65, "As 4s": 24, "the rest": 10}}, "structure": {"cell": {"a": 3.929, "c": 5.559}, "sites": [["Ga", "2g", 0, 0.5, 0.2585], ["As", "1a", 0, 0, 0], ["P", "1c", 0.5, 0.5, 0.5]], "relaxed_in": "r²SCAN", "starting_structure": "an ordered model of a disordered alloy, made by putting other elements into a structure from the Materials Project or the Crystallography Open Database and relaxing it with the learned potential PET-OMat"}, "ground_state": {"method": "r²SCAN", "program": "our DFT code", "energy_above_hull_meV_per_atom": 8, "magnetic_order": "none"}, "notes_on_the_results": {"notes": ["Part of Ga 4p lies far down, among the s bands, which pull its lower mark down to −11.3 eV, and can pull its centre too, which comes out at −4.63 eV, so neither is given as a value."]}, "run_times": {"this_property": ["Our DFT code, r²SCAN single point with density of states (4 atoms, 245 k-points, 1,960-point k-mesh for the density of states): 15 s on 4 vCPUs (AMD EPYC)."]}}